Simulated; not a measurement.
{"formula": "Hf6CuSb2", "space_group": "P-62m", "property": "plasma frequency and Fermi velocity", "method": {"name": "r²SCAN", "program": "The DFT code and BoltzTraP2 26.3.1", "known_error": "In our tests on 28 metals, its plasma frequencies missed the measured ones by 13% in the median and were mostly too high, most of all in the magnets Fe and FeSn, at 1.7 and 2.6 times the measured."}, "notes": ["BoltzTraP2 interpolated the bands from 120 irreducible k-points. The sums over the Fermi surface are at 300 K, without spin–orbit coupling. The plasma frequency is Drude's, unscreened. All electrons are taken to have one mean free path λ, which isn't calculated. Correlations that make electrons heavier are left out."], "structure": {"cell": {"a": 7.616, "c": 3.715}, "sites": [["Hf", "3f", 0.3996, 0, 0], ["Hf", "3g", 0.7592, 0, 0.5], ["Cu", "1a", 0, 0, 0], ["Sb", "2d", "1/3", "2/3", 0.5]], "relaxed_in": "r²SCAN", "starting_structure": "a calculated one from the Alexandria database"}, "values": {"plasma_frequency_eV": 3.08, "rms_fermi_velocity_1e5_m_per_s": 3.39, "resistivity_times_mean_free_path_1e-16_ohm_m2": 18.2, "lowest_plasma_frequency_eV": 1.58, "highest_plasma_frequency_eV": 4.85, "resistivity_times_mean_free_path_along_best_axis_1e-16_ohm_m2": 7.51, "resistivity_times_mean_free_path_along_worst_axis_1e-16_ohm_m2": 63.1}, "ground_state": {"method": "r²SCAN", "program": "dft", "energy_above_hull_meV_per_atom": 0, "magnetic_order": "none"}, "notes_on_the_results": {"notes": ["The plasma frequency is 1.58 eV in the ab plane and 4.85 along c, with a root mean square of 3.08. On their own k-mesh, these sums have 0.66 states per eV and atom at the Fermi level.", "The resistivity times λ is 63.1 × 10⁻¹⁶ Ω m² in the ab plane and 7.51 along c, with a harmonic mean of 18.2."]}, "run_times": {"this_property": ["r²SCAN single point with band energies (9 atoms, 275 k-points, bands at 49 k-points): 24 s on 4 vCPUs (AMD EPYC).", "r²SCAN single point with band energies, 2 runs (9 atoms, 275 k-points): 16 s (bands at 120 k-points) and 35 s (bands at 320 k-points) on 16 vCPUs (AMD EPYC).", "BoltzTraP2, band interpolation and Boltzmann transport, 2 runs (9 atoms, 7 bands): 2 s (120 irreducible k-points) and 3 s (49 irreducible k-points) on 4 vCPUs (AMD EPYC).", "Together these used 16 vCPU-minutes."]}}